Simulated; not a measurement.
{"formula": "ZrFeZn2", "space_group": "Cmcm", "property": "magnetic ground state among collinear orders", "method": {"name": "r²SCAN", "program": "dft", "known_error": "On metals of V to Ni other than oxides and halides in our tests, it told rightly whether a magnet has a net moment or is an antiferromagnet in 82 of 96, made strong magnets' net moments 14% too large on average, and gave moments to 13 of 22 that have no magnetic order. Its competing phases and elements may have used any of our builds. Put on one zero, their energies agreed within 0.13 meV per atom in nine of ten, but about one magnetic run in fifty ended in another state."}, "notes": ["The moments are spins alone, and a site's is that within a sphere whose radius is about 0.4 of its atom's shortest bond.", "r²SCAN puts the magnetic metals Cr, Fe and Co too low in energy beside many of their compounds, so one that has been made can seem unstable, most of all where that element is among its competing phases.", "Plain r²SCAN's moments in the antiferromagnetic metals that we tested were about right where the measured ones are large, but 1 to 2 μB too high where those are about 2 μB or less. Plain r²SCAN also gives moments, small or large, to many metals that have no magnetic order."], "caution": "Some of these results are doubtful; see the notes after them.", "values": {"magnetic_order": "antiferromagnetic", "kind_of_order_is_decided_in_this_method": true, "net_moment_μB_per_formula_unit": 0.0, "site_moments_μB": {"Zr": [0.12, -0.12], "Fe": [2.68, -2.68]}, "list_of_orders": [{"order": "the ground state's order (spins opposed in none of the Fe–Fe pairs at 3.88 Å, all at 5.03 Å and all at 5.18 Å)", "energy_meV_per_magnetic_atom": -3.3}, {"order": "parallel spins", "energy_meV_per_magnetic_atom": 0}, {"order": "spins opposed in 1/4 of the Fe–Fe pairs at 3.88 Å, all at 5.03 Å and 3/4 at 5.18 Å", "energy_meV_per_magnetic_atom": 21}, {"order": "spins opposed in half of the Fe–Fe pairs at 3.88 Å, half at 5.03 Å and all at 5.18 Å", "energy_meV_per_magnetic_atom": 25}, {"order": "spins opposed in all of the Fe–Fe pairs at 3.88 Å, all at 5.03 Å and none at 5.18 Å", "energy_meV_per_magnetic_atom": 94}]}, "structure": {"cell": {"a": 4.263, "b": 9.43, "c": 6.259}, "sites": [["Zr", "4c", 0, 0.0899, 0.25], ["Fe", "4c", 0, 0.7948, 0.25], ["Zn", "8f", 0, 0.3749, 0.0558]], "relaxed_in": "r²SCAN", "starting_structure": "a guess, made by putting other elements into a known structure and scaling its cell"}, "ground_state": {"method": "r²SCAN", "program": "dft", "energy_above_hull_meV_per_atom": 180}, "notes_on_the_results": {"notes": ["By their coarse meshes of k-points, the list's energies can be several meV off.", "The crystal's relaxation moved far from the starting structure.", "Spins are parallel out to 4.26 Å, and opposed in all of the Fe–Fe pairs at 4.98 Å and in all at 5.17 Å. The spins form alternating (101) layers, 1.8 Å apart.", "This is the lowest state found from 18 collinear starts. The list's distances and energies, per Fe, are from rougher runs with fewer k-points, on the structure relaxed from parallel spins. With the two compared states relaxed and with the full k-points, this state lies 10.8 meV per Fe below parallel spins. The list leaves out further states, from +38 up."]}}